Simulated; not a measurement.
{"formula": "Cs3RbTl2F6", "space_group": "C2/m", "property": "spin–orbit splittings at the band edges", "method": {"name": "r²SCAN with spin–orbit coupling", "program": "dft", "known_error": "In our tests on 11 semiconductors with no atom heavier than tellurium, r²SCAN's split-off energies were typically 5% under the measured ones (in Carrier and Wei, arXiv:cond-mat/0403409), while its gaps are usually too narrow, and its spin splittings have had only one test against measurement (Sakano et al., arXiv:1205.3005)."}, "notes": ["The bands, and so the gap, were made self-consistent with spin–orbit coupling, with no atom moved.", "The crystal has an inversion, which with time reversal keeps every level twofold, so no band's spins are split.", "Coordinates of k are in the reciprocal axes of the conventional cell.", "The remaining notes are on the crystal's structure and ground state.", "Without spin–orbit coupling, the gap in r²SCAN of a halide of Tl or Pb is typically about 10% too narrow.", "With spin–orbit coupling a gap in r²SCAN is usually too narrow, so it needn't be nearer the real one than the gap without."], "values": {"r²SCAN_gap_without_the_coupling_eV": 4.35, "r²SCAN_gap_with_the_coupling_eV": 4.17, "valence_top_at": "near k = (0.42, 0.47, −0.5)", "conduction_bottom_at": "zone-boundary point k = (1, 0, −0.5)", "valence_spin_splitting_meV": 0, "valence_spin_splitting_coefficient_α_eV_Å": 0, "conduction_spin_splitting_meV": 0, "conduction_spin_splitting_coefficient_α_eV_Å": 0}, "structure": {"cell": {"a": 17.868, "b": 4.099, "c": 8.204, "beta": 103.32}, "sites": [["Cs", "2a", 0, 0, 0], ["Cs", "4i", 0.3326, 0, 0.6694], ["Rb", "2c", 0, 0, 0.5], ["Tl", "4i", 0.3338, 0, 0.1673], ["F", "4i", 0.1629, 0, 0.5913], ["F", "4i", 0.1704, 0, 0.0697], ["F", "4i", 0.4946, 0, 0.2583]], "relaxed_in": "r²SCAN", "starting_structure": "a calculated one from the Alexandria database"}, "ground_state": {"method": "r²SCAN", "program": "dft", "energy_above_hull_meV_per_atom": 32, "magnetic_order": "none"}, "notes_on_the_results": {"notes": ["Without the coupling, neither edge is a threefold level that lies clear of the other bands, so no split-off energy is given."]}, "run_times": {"this_property": ["r²SCAN+SOC single point with band energies (12 atoms, 36 k-points, with a search for the band edges over many further k-points): 14 s on 16 vCPUs (Intel Xeon)."]}}